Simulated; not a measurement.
{"formula": "FeMoN2", "space_group": "P6_3/mmc", "property": "surface energy and work function", "of": {"face": "(0 0 0 1)", "termination": "half a plane of Fe, with N at 1.42 Å beneath it as cut"}, "method": {"name": "r²SCAN on a slab", "program": "dft", "known_error": "In our r²SCAN tests on four faces of Fe and Ni, work functions were 0.25 to 1.0 eV too low, and Fe's mean surface energy matched measurement; other magnets' are untested."}, "notes": ["The slab was started in the crystal's magnetic order, and no other was tried at the face.", "The surface stress is rough: in our test on one face of a metal, it went from 0.8 to 1.9 N/m with the mesh and the thickness.", "The moments are sizes, for each element's outermost atoms, however deep those lie. Each is within a sphere whose radius is about 0.4 of its atom's shortest bond, so a change in that bond at the face changes the value by that alone.", "The cut leaves half of one plane on each side, and a face that ends in a whole plane can have very different values.", "The cut breaks 42.2 Fe–N (2.18 Å), 28.1 Fe–Fe (2.87 Å) and 14.1 Fe–Mo (2.73 Å) bonds per nm², for the two new faces together.", "The slab is bare and stoichiometric. A learned potential (PET-OMat) chose its cut and starting positions, from which r²SCAN relaxed it. A reconstruction may have been missed, and no other thickness was tried.", "The remaining notes are on the crystal's structure and ground state.", "r²SCAN can give a metal moments that are too large, or that the real one lacks, and can choose the wrong order."], "caution": "The crystal's structure or ground state is in some doubt; see the notes after the results.", "values": {"surface_energy_J_per_m2": 2.22, "work_function_eV": 3.55, "tensile_surface_stress_averaged_over_directions_N_per_m": 0.4, "outer_atoms_move_out_from_slab_middle_A": {"Fe": -0.24}, "moment_within_spheres_of_topmost_atoms_μB": {"Fe": 3.1}, "their_moment_within_spheres_in_the_crystal_μB": {"Fe": 3.35}}, "structure": {"cell": {"a": 2.865, "c": 10.928}, "sites": [["Fe", "2a", 0, 0, 0], ["Mo", "2b", 0, 0, 0.25], ["N", "4f", "1/3", "2/3", 0.1303]], "relaxed_in": "r²SCAN", "starting_structure": "a calculated one from the Open Quantum Materials Database", "slab": {"atoms": 16, "thickness_A": 10.9, "surface_cell": {"a": 2.87, "b": 4.96, "gamma": 90.0}}}, "ground_state": {"method": "r²SCAN", "program": "dft", "energy_above_hull_meV_per_atom": 0, "magnetic_order": "antiferromagnetic"}, "notes_on_the_results": {"notes": ["The remaining notes are on the crystal's structure and ground state.", "The Fe ions lie on a symmetry axis and, by a rough count from the net moment, may have their d level partly filled, and no run started from a Jahn–Teller distortion that alternates from ion to ion. So r²SCAN could have missed a gap that needs such a distortion, or an order of the orbitals or charges."]}, "run_times": {"this_property": ["The learned potential PET-OMat, first guess at the structure, which DFT may not use (8 atoms): 11 s on 4 vCPUs (AMD EPYC).", "The learned potential PET-OMat, screening and relaxations of candidate slabs, 4 runs (at most 96 atoms): from 27 s (1 face) to 4.3 min (14 faces) on 16 vCPUs (AMD EPYC), summing to 7.5 min.", "r²SCAN relaxation in a fixed cell, 3 runs (spin-polarised, cell with vacuum): from 29 s (16 atoms, 104 k-points, 9 steps) to 4.6 min (48 atoms, 39 k-points, 7 steps) on 16 vCPUs, summing to 7.1 min.", "r²SCAN single point, 6 runs (spin-polarised): from 41 s (16 atoms, 209 k-points, cell with vacuum) to 3.1 min (8 atoms, 2,736 k-points) on 16 vCPUs (Intel Xeon), summing to 12 min.", "Together these used 7.2 vCPU-hours.", "These runs were for 3 cuts of its faces together."]}}